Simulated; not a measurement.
{"formula": "FeNi5Al6", "space_group": "Cmmm", "property": "magnetocrystalline anisotropy and orbital moments", "method": {"name": "r²SCAN with spin–orbit coupling, in the projected form, by second variation, summed by tetrahedra", "program": "dft", "known_error": "On 20 ferromagnetic metals in our tests, given their measured structures and orders, it had the measured easy direction for 16 and the anisotropy constant within a factor of two for 10, but another order can reverse its sign. r²SCAN has no unique form for spins that can tilt. On 60 random magnets with small cells, in the DFT code but with smearing, older PAW data and coarser k-meshes, the spin–orbit part in its multicollinear form, which we trust less, differed from the projected form's by a median of 21%, and had the other sign for 6. In the projected form, second variation came within 10% of self-consistent runs for 56 of the 58 of those that had both."}, "notes": ["The anisotropy is for 0 K, and includes the dipolar energy. We haven't tested the orbital moments against measurements.", "An element's sites are numbered as they come in the structure.", "The remaining notes are on the crystal's structure and ground state.", "r²SCAN puts the magnetic metals Cr, Fe and Co too low in energy beside many of their compounds, so one that has been made can seem unstable, most of all where that element is among its competing phases.", "r²SCAN can give a metal moments that are too large, or that the real one lacks, and can choose the wrong order."], "structure": {"cell": {"a": 4.042, "b": 12.132, "c": 5.767}, "sites": [["Fe", "2a", 0, 0, 0], ["Ni", "2d", 0, 0, 0.5], ["Ni", "4i", 0, 0.3308, 0], ["Ni", "4j", 0, 0.3306, 0.5], ["Al", "4l", 0, 0.5, 0.2491], ["Al", "8n", 0, 0.1653, 0.2496]], "relaxed_in": "r²SCAN", "starting_structure": "a calculated one from the Alexandria database"}, "values": {"anisotropy_constant_MJ_per_m3": 0.06, "anisotropy_energy_meV_per_magnetic_atom": 0.053, "easy_axis": "c", "hard_axis": "a", "direction_is_clear_of_the_k_point_error": true, "spin_magnetisation_T": 0.15, "orbital_moments_μB": {"spins along c": {"Fe": 0.027, "Ni1": 0.002, "Ni2": 0.009}, "spins along b": {"Fe": 0.027, "Ni1": 0.004, "Ni2": 0.006}}}, "ground_state": {"method": "r²SCAN", "program": "dft", "energy_above_hull_meV_per_atom": 10, "magnetic_order": "ferromagnetic"}, "notes_on_the_results": {"notes": ["Spin–orbit coupling is added to the collinear state by second variation. In r²SCAN the spin moments within atomic spheres are Fe 1.49, Ni1 0.09, Ni2 0.17 μB.", "The easiest direction is c. Spins along b cost 0.053 meV per magnetic atom more, and along a, the hardest, 0.062. The barrier between the first two is K = 0.060 MJ/m³, to within about 0.010 from the k-points and how they are summed.", "In meV per magnetic atom, the energy along b less that along c is made of +0.048 from spin–orbit coupling in second variation with smearing, +0.007 from removing the smearing and −0.002 from the dipolar fields between the atoms (without a sample's shape). Half the change in each element's spin–orbit energy is Fe +0.031, Ni +0.016, Al +0.002. That splits what two elements cause together equally between them, and would add up to the first part if second order were exact.", "Orbital moments are means over a site's atoms, projected on orthogonalised (Löwdin) atomic orbitals, in second variation, and positive where parallel to the atom's spin.", "The anisotropy field 2|K|/M would be 1.05 T and the hardness 1.90, but no field, magnetic hardness or energy product is given as a value where μ₀M is under 0.2 T.", "The dipolar part is summed over the spin density of the run without spin–orbit coupling. It leaves out each atom's field on itself, taking an atom to be all the points that lie nearest to it.", "In its projected form, r²SCAN sees the spin density only along the direction that is being tested, so a tilt of the spins away from that direction has no exchange field.", "The finest k-mesh has 2,592 points. The directions' energies are summed on it by tetrahedra, which have no smearing but converge more slowly with the k-mesh. The density, the spin and orbital moments and the elements' shares have a Gaussian smearing of 0.1 eV. The PAW data and the cutoff, of 561 eV, are the defaults of the DFT code."]}, "run_times": {"this_property": ["r²SCAN single point (12 atoms, 324 k-points, spin-polarised): 76 s on 4 vCPUs (Intel Xeon).", "NumPy and SciPy, dipolar sum over the spin density: 14 s on 4 vCPUs (Intel Xeon).", "r²SCAN single point with force-theorem magnetic anisotropy, continued from the converged state (12 atoms, 324 k-points, 2,592-point k-mesh for the non-self-consistent bands, spin-polarised): 11 min on 4 vCPUs (Intel Xeon).", "Together these used 51 vCPU-minutes."]}}